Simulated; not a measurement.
{"material": "V₃Sn on InGaP₂(001)", "family": "metallic compounds on III–V and II–VI semiconductors", "design": {"semiconductor": "InGaP2", "face": "(001)", "contact": "V3Sn"}, "name": "V₃Sn on InGaP₂(001)", "semiconductor": "InGaP2", "semiconductor_face": "(001)", "contact": "V3Sn", "contact_structure": "relaxed from COD 1540204", "contact_space_group": "Pm-3n", "spin": "none, so any magnetic order is left out", "terminating_element": null, "segregated_element": null, "method": "Periodic cells of alternating semiconductor and contact, each with two interfaces and its own orientation of the contact, which takes the strain. The learned potential PET-MAD chose each cell's endings and arrangement. Our DFT code then relaxed all but the semiconductor's middle in r²SCAN (PAW, 480 eV). A barrier joins r²SCAN's Fermi level to the bulk's HSE06 band edges through the electrostatic potential in that middle, with spin–orbit coupling in the valence edge. It and the interface energy are means of the cell's two interfaces. The interface energy is against the bulk semiconductor and the strained contact, whose strain energy is the learned potential's, at the chemical potentials given, which are in the middle of any range that is left free, and against the pure element for any added atoms. That with no reservoir has each cell at the potentials that favour it least, of those that the two crystals allow with the difference between the two mixed elements held as given. A relaxation has settled once its forces are under 0.12 eV/Å and the next step promises under 0.03 eV, or once they are under 0.35 eV/Å and two steps have gained under 0.03 eV.", "check_against_measurements": {"summary": "This method failed its comparison with measurements on such contacts. Against 47 published barriers of cleanly laid contacts on III–V crystals, nearly all pure metals and two on an antimony-covered face, it was 0.30 eV off (root mean square), and 0.19 eV too low on average. The difference between two contacts on one crystal was 0.22 eV off, which is worse than the 0.17 eV of predicting none, though the difference between two semiconductors under one metal did beat that. These compounds, the ordered alloys and interface energies are unchecked. So these values are this method's, and aren't known to be a real contact's.", "properties": {}}, "notes": ["every interface is clean and at 0 K; the search lets the outer 3 to 4 Å of each crystal mix, which for a reactive metal can take up most or all of the contact, as that may be only 11 Å thick", "the search is short and can miss the lowest arrangement, and the barriers have no image lowering or band bending", "the k-mesh is shifted to leave out the zone's centre, so states at a band's very edge aren't sampled; a negative barrier means that the Fermi level lies in the band, and its size is rough", "VASP supplied the band edges' small steps from the k-mesh to the true extrema, and the spin–orbit shift", "the two mixed elements' chemical potentials differ as the energies of formation of InP and GaP do, or as nearly as the contact allows", "InGaP₂ is an ordered crystal, which stands for the alloy with equal parts"], "caution": "Some of these results are doubtful; see the notes after them.", "electron_barrier_eV": 0.94, "hole_barrier_eV": 0.8, "hse06_band_gap_eV": 1.73, "interface_energy_J_per_m2": -0.2, "interface_energy_with_no_reservoir_J_per_m2": 0.14, "values_are": "means over the cells", "cells_without_a_result": 0, "barrier_standard_error_eV": 0.27, "barrier_standard_error_is": "from the difference between a cell's two interfaces", "chemical_potentials_against_the_elements_eV": {"In": -0.35, "Ga": -0.64, "P": -0.35, "V": -0.09, "Sn": -0.27}, "cells": [{"contact_face": "(110)", "contact_strains_percent": [-0.7, -6.3], "area_angstrom2": 96.1, "formula": "Ga24In24P55Sn18V72", "electron_barrier_eV": 0.94, "hole_barrier_eV": 0.8, "interface_energy_J_per_m2": -0.2, "rough_electron_barriers_at_the_semiconductors_upper_and_lower_faces_from_the_field_in_its_middle_eV": [1.21, 0.66], "k_mesh": [4, 2, 1], "largest_force_eV_per_angstrom": 0.093, "relaxation_settled": true, "thickest_mixed_layer_angstrom": 0.0, "contact_atoms": 90, "contact_atoms_over_3.6_angstrom_from_the_semiconductors": 54, "structure_from_the_learned_potential": {"lattice_angstrom": [[8.004, 0.0, 0.0], [0.0, 12.006, 0.0], [1.822, 5.944, 37.689]], "species": ["Sn", "Sn", "Sn", "Sn", "Sn", "Sn", "V", "V", "V", "V", "V", "V", "V", "V", "V", "V", "V", "V", "V", "V", "V", "V", "V", "V", "P", "P", "P", "P", "P", "P", "In", "In", "In", "In", "In", "In", "P", "P", "P", "P", "P", "P", "Ga", "Ga", "Ga", "Ga", "Ga", "Ga", "P", "P", "P", "P", "P", "P", "In", "In", "In", "In", "In", "In", "P", "P", "P", "P", "P", "P", "Ga", "Ga", "Ga", "Ga", "Ga", "Ga", "P", "P", "P", "P", "P", "P", "In", "In", "In", "In", "In", "In", "P", "P", "P", "P", "P", "P", "Ga", "Ga", "Ga", "Ga", "Ga", "Ga", "P", "P", "P", "P", "P", "P", "In", "In", "In", "In", "In", "In", "P", "P", "P", "P", "P", "P", "Ga", "Ga", "Ga", "Ga", "Ga", "Ga", "P", "P", "P", "P", "P", "P", "P", "V", "V", "V", "V", "V", "V", "V", "V", "V", "V", "V", "V", "V", "V", "V", "V", "V", "V", "Sn", "Sn", "Sn", "Sn", "Sn", "Sn", "V", "V", "V", "V", "V", "V", "V", "V", "V", "V", "V", "V", "V", "V", "V", "V", "V", "V", "Sn", "Sn", "Sn", "Sn", "Sn", "Sn", "V", "V", "V", "V", "V", "V", "V", "V", "V", "V", "V", "V", "V", "V", "V", "V", "V", "V"], "cartesian_positions_angstrom": [[6.124, 10.077, -15.16], [2.063, 10.023, -15.158], [4.671, 5.979, -15.075], [3.523, 2.118, -15.066], [0.836, 6.079, -15.062], [7.353, 2.014, -15.057], [4.129, 8.524, -14.299], [6.696, 7.543, -14.297], [4.059, 11.577, -14.293], [1.498, 0.557, -14.278], [6.823, 4.556, -14.185], [1.364, 3.537, -14.181], [4.103, 4.049, -13.203], [6.745, 0.013, -13.251], [1.454, 8.077, -13.243], [0.091, 10.046, -13.279], [2.748, 6.072, -12.998], [5.444, 2.025, -12.982], [5.506, 9.608, -12.473], [2.686, 10.486, -12.467], [5.404, 6.547, -12.427], [2.796, 1.55, -12.423], [0.15, 5.581, -12.369], [0.053, 2.514, -12.364], [7.362, 8.014, -12.102], [0.823, 0.067, -12.096], [3.582, 8.194, -12.032], [4.62, 11.89, -12.026], [2.052, 3.906, -11.978], [6.158, 4.194, -11.968], [5.964, 1.886, -10.187], [2.058, 6.196, -10.174], [2.032, 10.11, -9.888], [5.971, 9.9, -9.855], [1.983, 1.846, -9.824], [6.01, 6.226, -9.808], [7.911, 1.986, -8.395], [4.076, 2.003, -8.373], [0.09, 6.03, -8.396], [3.926, 6.009, -8.357], [0.011, 10.007, -8.324], [3.997, 10.002, -8.224], [-0.002, 0.009, -7.017], [-0.002, 4.011, -7.072], [0.02, 8.0, -7.013], [4.029, 12.023, -6.995], [3.996, 4.003, -7.043], [3.985, 7.991, -6.983], [6.021, 0.005, -5.702], [6.006, 4.013, -5.744], [6.013, 7.989, -5.722], [2.006, 12.022, -5.724], [1.992, 3.99, -5.742], [1.995, 7.998, -5.695], [6.003, 10.005, -4.164], [6.003, 2.001, -4.164], [6.003, 6.003, -4.164], [2.001, 10.005, -4.164], [2.001, 2.001, -4.164], [2.001, 6.003, -4.164], [8.004, 10.005, -2.616], [0.0, 2.001, -2.616], [0.0, 6.003, -2.616], [4.002, 10.005, -2.616], [4.002, 2.001, -2.616], [4.002, 6.003, -2.616], [0.0, 0.0, -1.308], [0.0, 4.002, -1.308], [0.0, 8.004, -1.308], [4.002, 12.006, -1.308], [4.002, 4.002, -1.308], [4.002, 8.004, -1.308], [6.003, 0.0, 0.0], [6.003, 4.002, 0.0], [6.003, 8.004, 0.0], [2.001, 12.006, 0.0], [2.001, 4.002, 0.0], [2.001, 8.004, 0.0], [6.003, 10.005, 1.549], [6.003, 2.001, 1.549], [6.003, 6.003, 1.549], [2.001, 10.005, 1.549], [2.001, 2.001, 1.549], [2.001, 6.003, 1.549], [8.004, 10.005, 3.098], [0.0, 2.001, 3.098], [0.0, 6.003, 3.098], [4.002, 10.005, 3.098], [4.002, 2.001, 3.098], [4.002, 6.003, 3.098], [0.0, 0.0, 4.406], [0.0, 4.002, 4.406], [0.0, 8.004, 4.406], [4.002, 12.006, 4.406], [4.002, 4.002, 4.406], [4.002, 8.004, 4.406], [6.009, 0.028, 5.672], [5.999, 3.994, 5.699], [5.997, 7.972, 5.673], [1.996, 11.982, 5.728], [2.006, 3.99, 5.758], [2.008, 8.021, 5.725], [5.988, 10.005, 7.15], [5.946, 5.987, 7.253], [6.025, 2.007, 7.263], [2.045, 6.033, 7.302], [1.995, 1.957, 7.316], [1.996, 10.001, 7.347], [7.968, 6.052, 8.759], [7.891, 10.064, 8.777], [4.097, 9.909, 8.789], [4.045, 1.87, 8.824], [7.98, 2.025, 8.902], [4.028, 5.996, 8.938], [7.586, 8.076, 10.065], [3.877, 3.889, 10.134], [0.122, 4.095, 10.142], [4.467, 11.818, 10.177], [7.622, 11.998, 10.262], [4.414, 8.04, 10.338], [1.984, 11.19, 11.143], [2.092, 8.829, 11.141], [6.723, 5.883, 12.24], [5.215, 2.073, 12.236], [1.389, 2.183, 12.246], [2.475, 5.845, 12.262], [7.55, 9.896, 12.331], [5.971, 11.783, 12.395], [6.0, 8.134, 12.442], [0.582, 7.559, 12.537], [3.264, 0.595, 12.52], [3.335, 3.578, 12.588], [0.563, 4.419, 12.61], [0.559, -0.001, 12.965], [3.332, 8.004, 13.01], [1.879, 9.987, 13.262], [4.602, 5.921, 13.41], [5.942, 3.978, 13.485], [7.296, 2.032, 13.457], [4.525, 10.455, 14.084], [4.524, 1.506, 14.425], [7.324, 6.489, 14.467], [1.891, 5.494, 14.495], [1.967, 2.494, 14.491], [7.201, 9.415, 14.509], [6.61, -0.038, 15.144], [2.473, 11.94, 15.118], [5.134, 7.949, 15.148], [1.398, 8.045, 15.172], [3.966, 4.011, 15.33], [7.903, 3.966, 15.346], [5.936, 5.574, 16.275], [0.575, 1.513, 16.296], [3.324, 9.631, 16.221], [5.924, 2.384, 16.269], [0.555, 10.406, 16.267], [3.242, 6.42, 16.336], [3.205, 1.93, 16.994], [5.888, 9.967, 16.97], [0.641, 6.037, 17.022], [4.546, -0.029, 17.04], [7.255, 8.004, 17.017], [1.932, 3.991, 17.202], [4.59, 4.44, 17.976], [7.197, 0.404, 17.876], [1.906, 8.437, 17.889], [7.24, 3.54, 17.976], [1.941, 11.559, 17.863], [4.629, 7.574, 17.898], [5.218, 1.954, 18.889], [7.924, 9.992, 18.892], [2.618, 6.023, 18.958], [1.21, 1.954, 18.93], [3.899, 9.992, 18.899], [6.615, 6.024, 18.894], [3.242, 3.536, 19.88], [5.93, 11.531, 19.908], [0.621, 7.571, 19.912], [3.204, 0.412, 19.913], [5.892, 8.454, 19.916], [0.586, 4.436, 19.881], [0.576, -0.033, 20.768], [3.254, 8.012, 20.775], [5.915, 3.985, 20.659], [1.91, 9.989, 20.863], [4.629, 6.026, 20.843], [7.21, 1.951, 20.833], [1.899, 2.415, 21.552], [4.536, 10.411, 21.53], [7.234, 6.439, 21.53], [4.597, 1.538, 21.527], [7.3, 9.574, 21.528], [1.927, 5.563, 21.565]]}, "structure_relaxed_in_r2scan": {"lattice_angstrom": [[8.004, 0.0, 0.0], [0.0, 12.006, 0.0], [1.835, 5.939, 37.661]], "species": ["Sn", "Sn", "Sn", "Sn", "Sn", "Sn", "V", "V", "V", "V", "V", "V", "V", "V", "V", "V", "V", "V", "V", "V", "V", "V", "V", "V", "P", "P", "P", "P", "P", "P", "In", "In", "In", "In", "In", "In", "P", "P", "P", "P", "P", "P", "Ga", "Ga", "Ga", "Ga", "Ga", "Ga", "P", "P", "P", "P", "P", "P", "In", "In", "In", "In", "In", "In", "P", "P", "P", "P", "P", "P", "Ga", "Ga", "Ga", "Ga", "Ga", "Ga", "P", "P", "P", "P", "P", "P", "In", "In", "In", "In", "In", "In", "P", "P", "P", "P", "P", "P", "Ga", "Ga", "Ga", "Ga", "Ga", "Ga", "P", "P", "P", "P", "P", "P", "In", "In", "In", "In", "In", "In", "P", "P", "P", "P", "P", "P", "Ga", "Ga", "Ga", "Ga", "Ga", "Ga", "P", "P", "P", "P", "P", "P", "P", "V", "V", "V", "V", "V", "V", "V", "V", "V", "V", "V", "V", "V", "V", "V", "V", "V", "V", "Sn", "Sn", "Sn", "Sn", "Sn", "Sn", "V", "V", "V", "V", "V", "V", "V", "V", "V", "V", "V", "V", "V", "V", "V", "V", "V", "V", "Sn", "Sn", "Sn", "Sn", "Sn", "Sn", "V", "V", "V", "V", "V", "V", "V", "V", "V", "V", "V", "V", "V", "V", "V", "V", "V", "V"], "cartesian_positions_angstrom": [[6.116, 10.114, -15.109], [2.058, 9.995, -15.107], [4.697, 5.97, -15.066], [3.477, 2.136, -15.07], [0.804, 6.108, -15.042], [7.376, 2.0, -15.041], [4.16, 8.504, -14.284], [6.665, 7.577, -14.274], [4.014, 11.608, -14.279], [1.514, 0.532, -14.263], [6.845, 4.524, -14.156], [1.33, 3.582, -14.148], [4.086, 4.052, -13.204], [6.754, 0.033, -13.194], [1.42, 8.069, -13.181], [0.084, 10.052, -13.235], [2.758, 6.076, -13.073], [5.417, 2.03, -13.075], [5.459, 9.659, -12.422], [2.713, 10.454, -12.409], [5.41, 6.532, -12.4], [2.764, 1.573, -12.409], [0.1, 5.632, -12.327], [0.072, 2.476, -12.326], [7.313, 8.045, -12.086], [0.848, 0.055, -12.082], [3.581, 8.16, -12.033], [4.601, 11.945, -12.028], [2.048, 3.941, -11.946], [6.134, 4.167, -11.947], [6.003, 1.93, -10.225], [2.045, 6.136, -10.193], [2.018, 10.11, -9.872], [5.989, 9.903, -9.843], [2.007, 1.894, -9.825], [6.01, 6.178, -9.808], [7.925, 1.99, -8.412], [4.113, 2.005, -8.409], [0.096, 6.015, -8.404], [3.911, 5.999, -8.387], [0.012, 10.001, -8.316], [3.998, 9.998, -8.235], [0.0, 0.013, -7.026], [0.003, 4.003, -7.072], [0.018, 7.986, -7.021], [4.032, 12.026, -7.011], [4.001, 3.997, -7.058], [3.982, 7.982, -6.997], [6.02, 0.006, -5.708], [6.007, 4.016, -5.746], [6.008, 7.987, -5.726], [2.01, 12.025, -5.729], [1.999, 3.984, -5.743], [1.994, 7.998, -5.699], [6.003, 10.005, -4.164], [6.003, 2.001, -4.164], [6.003, 6.003, -4.164], [2.001, 10.005, -4.164], [2.001, 2.001, -4.164], [2.001, 6.003, -4.164], [8.004, 10.005, -2.616], [0.0, 2.001, -2.616], [0.0, 6.003, -2.616], [4.002, 10.005, -2.616], [4.002, 2.001, -2.616], [4.002, 6.003, -2.616], [0.0, 0.0, -1.308], [0.0, 4.002, -1.308], [0.0, 8.004, -1.308], [4.002, 12.006, -1.308], [4.002, 4.002, -1.308], [4.002, 8.004, -1.308], [6.003, 0.0, 0.0], [6.003, 4.002, 0.0], [6.003, 8.004, 0.0], [2.001, 12.006, 0.0], [2.001, 4.002, 0.0], [2.001, 8.004, 0.0], [6.003, 10.005, 1.549], [6.003, 2.001, 1.549], [6.003, 6.003, 1.549], [2.001, 10.005, 1.549], [2.001, 2.001, 1.549], [2.001, 6.003, 1.549], [8.004, 10.005, 3.098], [0.0, 2.001, 3.098], [0.0, 6.003, 3.098], [4.002, 10.005, 3.098], [4.002, 2.001, 3.098], [4.002, 6.003, 3.098], [0.0, 0.0, 4.406], [0.0, 4.002, 4.406], [0.0, 8.004, 4.406], [4.002, 12.006, 4.406], [4.002, 4.002, 4.406], [4.002, 8.004, 4.406], [6.006, 0.033, 5.674], [5.999, 3.998, 5.7], [5.998, 7.978, 5.677], [1.995, 11.983, 5.732], [2.003, 3.999, 5.754], [2.005, 8.026, 5.73], [5.995, 10.012, 7.15], [5.954, 5.987, 7.253], [6.021, 2.013, 7.263], [2.04, 6.037, 7.304], [1.987, 1.965, 7.308], [1.993, 10.002, 7.353], [7.967, 6.089, 8.772], [7.893, 10.075, 8.79], [4.093, 9.935, 8.784], [4.035, 1.88, 8.815], [7.973, 2.015, 8.903], [4.032, 6.018, 8.927], [7.485, 8.102, 10.079], [3.851, 3.908, 10.101], [0.104, 4.104, 10.111], [4.447, 11.851, 10.172], [7.59, 12.009, 10.278], [4.409, 8.06, 10.318], [1.998, 11.213, 11.152], [2.066, 8.796, 11.144], [6.715, 5.888, 12.268], [5.178, 2.088, 12.257], [1.399, 2.171, 12.244], [2.463, 5.848, 12.258], [7.542, 9.878, 12.326], [5.952, 11.793, 12.399], [5.977, 8.133, 12.411], [0.591, 7.507, 12.57], [3.294, 0.575, 12.572], [3.312, 3.58, 12.549], [0.558, 4.413, 12.579], [0.564, -0.017, 12.992], [3.358, 8.034, 13.002], [1.922, 9.997, 13.243], [4.589, 5.947, 13.37], [5.932, 3.983, 13.464], [7.279, 2.02, 13.373], [4.551, 10.43, 14.084], [4.504, 1.523, 14.446], [7.376, 6.473, 14.466], [1.859, 5.536, 14.486], [1.99, 2.451, 14.485], [7.182, 9.468, 14.494], [6.607, -0.004, 15.139], [2.498, 11.916, 15.165], [5.171, 7.919, 15.156], [1.392, 8.092, 15.19], [3.953, 4.037, 15.308], [7.903, 3.939, 15.309], [5.933, 5.531, 16.291], [0.576, 1.5, 16.289], [3.359, 9.594, 16.243], [5.925, 2.413, 16.266], [0.54, 10.451, 16.283], [3.252, 6.45, 16.322], [3.221, 1.949, 16.984], [5.914, 9.962, 16.941], [0.615, 6.037, 16.986], [4.585, -0.015, 17.06], [7.258, 7.99, 17.048], [1.921, 3.984, 17.159], [4.581, 4.432, 17.965], [7.197, 0.396, 17.874], [1.911, 8.434, 17.91], [7.26, 3.55, 17.961], [1.957, 11.548, 17.886], [4.628, 7.575, 17.908], [5.237, 1.969, 18.9], [7.93, 9.994, 18.908], [2.601, 6.007, 18.937], [1.224, 1.956, 18.921], [3.918, 9.992, 18.904], [6.61, 6.01, 18.908], [3.256, 3.542, 19.884], [5.941, 11.545, 19.898], [0.631, 7.579, 19.91], [3.213, 0.4, 19.902], [5.904, 8.441, 19.897], [0.578, 4.421, 19.887], [0.586, -0.027, 20.752], [3.255, 8.006, 20.744], [5.924, 3.984, 20.685], [1.921, 9.993, 20.862], [4.606, 6.011, 20.854], [7.233, 1.969, 20.85], [1.902, 2.447, 21.546], [4.554, 10.454, 21.537], [7.243, 6.463, 21.542], [4.602, 1.515, 21.533], [7.297, 9.534, 21.54], [1.937, 5.529, 21.555]]}}], "notes_on_the_results": {"notes": ["in cell 1 the two interfaces together are rich in the semiconductor's anions, as the search could choose among a face's endings and add atoms; a real contact with fewer to draw on could have another barrier", "a negative interface energy may mean that the two crystals gain by reacting, or may come from where a free chemical potential was put in its range. The barrier is that of the arrangements found, and another search could give a different one", "the search could add or remove atoms at the chemical potentials given, as if from a reservoir, and the interface energy includes what that gained; had the two crystals been their only source, with pure elements left over or the alloy's proportions shifted, the same cells would give 0.14 J/m², or less if those elements reacted in turn", "along (001) this ordered alloy is a stack of pure planes, and the search tried only three of each face's four endings, so which parent compound's layer meets the contact, and a surplus of up to a plane, may come from that limit or from only a slight preference"]}, "run_times": ["structure search with the learned potential PET-MAD (193 atoms): 709 s on 16 vCPUs (Intel Xeon).", "r²SCAN relaxation in our DFT code (193 atoms): 352 s on 16 vCPUs (AMD EPYC).", "r²SCAN single point in our DFT code (193 atoms): 647 s on 60 vCPUs (AMD EPYC)."]}